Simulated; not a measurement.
{"formula": "Sr11Mg2Si10", "space_group": "C2/m", "property": "vacancy", "of": {"defect": "Si vacancy", "site": ["Si", "4i", 0.2398, 0, 0.2532], "charge": 0}, "method": {"name": "r²SCAN supercell, relaxed in a fixed cell", "program": "dft", "known_error": "In 25 pure metals the vacancy's energy was 0.3 eV from the measured one on average and up to 1.1 eV off; no alloy or metallic compound was checked, and of magnetic compounds only two oxides, whose O vacancies were 0.3 and 0.9 eV too high."}, "notes": ["It is in a ferromagnetic supercell of 69 atoms that repeats every 12.2 Å.", "In the compound the chemical potential of Si is at most its element's, and wherever it is lower, the vacancy costs less by as much.", "An element's sites are numbered in the order in which the structure lists them."], "caution": "The crystal's structure or ground state is in some doubt; see the notes after the results.", "structure": {"cell": {"a": 19.695, "b": 4.759, "c": 14.872, "beta": 112.09}, "sites": [["Sr", "2a", 0, 0, 0], ["Sr", "4i", 0.0717, 0, 0.4424], ["Sr", "4i", 0.1441, 0, 0.7162], ["Sr", "4i", 0.294, 0, 0.6223], ["Sr", "4i", 0.3425, 0, 0.8955], ["Sr", "4i", 0.4828, 0, 0.1971], ["Mg", "4i", 0.2801, 0, 0.0828], ["Si", "4i", 0.1113, 0, 0.2366], ["Si", "4i", 0.1433, 0, 0.9297], ["Si", "4i", 0.2398, 0, 0.2532], ["Si", "4i", 0.3307, 0, 0.4205], ["Si", "4i", 0.4544, 0, 0.4163]], "relaxed_in": "r²SCAN", "starting_structure": "a calculated one from the Materials Project"}, "values": {"formation_energy_with_its_atom_put_in_its_element_eV": 1.87, "the_same_with_no_atom_moved_eV": 2.24, "element_as": "Si (space group Fd-3m)", "change_of_net_moment_muB": 0.1}, "ground_state": {"method": "r²SCAN", "program": "dft", "energy_above_hull_meV_per_atom": 6, "magnetic_order": "ferromagnetic", "kind_of_order_is_decided_in_this_method": false}, "notes_on_the_results": {"notes": ["Of the sites that DFT relaxed, the cheapest is Si3.", "Relaxing moves the nearest atoms: 2 Si by 0.07 to 0.23 Å outwards; 1 Mg by 0.30 Å outwards.", "A learned potential (PET-OMat) gave DFT its first guesses, and found no other low minimum by pushing the atoms around this vacancy. From the undistorted crystal, DFT reached the same energy. Also relaxed: Si1, 0.01 eV higher (its largest move is Sr's 0.17 Å); Si5, 0.02 eV higher (its largest move is Sr's 0.23 Å); Si4, 0.10 eV higher (its largest move is Si's 0.19 Å); Si2, 0.35 eV higher. Part of that comparison is only on the relaxation's coarser k-points.", "The remaining notes are on the crystal's structure and ground state.", "The magnetic order is undecided, since no order with opposed spins was tried. DFT often gives a metal weak moments that the real one lacks, so this one's may not be real."]}, "run_times": {"this_property": ["The learned potential PET-OMat, relaxations of a supercell with a vacancy (68 atoms, 5 defect positions): 42 s on 16 vCPUs (AMD EPYC).", "r²SCAN relaxation in a fixed cell, 7 runs (12 k-points, spin-polarised): from 68 s (69 atoms, 5 steps) to 5.4 min (68 atoms, 5 steps) on 16 vCPUs, summing to 23 min.", "r²SCAN single point, 11 runs (spin-polarised): from 10 s (23 atoms, 36 k-points) to 11 min (68 atoms, 72 k-points) on 16 vCPUs, summing to 43 min.", "Together these used 18 vCPU-hours.", "Its runs, timed or not, include those on the perfect crystal, but not any shared ones behind its element's energy."]}}